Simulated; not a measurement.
{"formula": "LaTaGe3", "space_group": "P6_3/mmc", "property": "surface energy and work function", "of": {"face": "(1 0 -1 1)", "terminations": ["Ge, with La at 0.27 Å beneath it as cut", "2 Ge, with Ta at 0.20 Å beneath it as cut"]}, "method": {"name": "r²SCAN on a slab", "program": "dft", "known_error": "In our r²SCAN tests, work functions were 0.2 eV too low on average and up to 0.7 (37 faces of 16 crystals), and five elements' mean surface energies within 21% of measurement; compounds' are untested."}, "notes": ["The surface stress is rough: in our test on one face of a metal, it went from 0.8 to 1.9 N/m with the mesh and the thickness.", "The cut breaks 19.5 La–Ge (3.21 to 3.28 Å), 5.8 Ta–Ge (2.65 Å), 3.9 Ge–Ge (2.55 Å) and 1.9 Ta–Ta (2.93 Å) bonds per nm², for the two new faces together.", "The slab's two sides differ, so its energy and stress are their means, and any pair of numbers is in the order of the terminations.", "The slab is bare and stoichiometric. A learned potential (PET-OMat) chose its cut and starting positions, from which r²SCAN relaxed it, with its middle held. A reconstruction may have been missed, and no other thickness was tried.", "The values leave out spin–orbit coupling."], "values": {"mean_surface_energy_J_per_m2": 1.25, "work_function_eV": [3.69, 4.77], "mean_tensile_surface_stress_averaged_over_directions_N_per_m": 1.2, "outer_atoms_move_out_from_slab_middle_A": [{"Ge": 0.12}, {"Ge": 0.0}]}, "structure": {"cell": {"a": 6.38, "c": 5.864}, "sites": [["La", "2c", "1/3", "2/3", 0.25], ["Ta", "2a", 0, 0, 0], ["Ge", "6h", 0.8001, 0.6002, 0.25]], "relaxed_in": "r²SCAN", "starting_structure": "a calculated one from the Alexandria database", "slab": {"atoms": 30, "thickness_A": 12.1, "surface_cell": {"a": 6.38, "b": 8.67, "gamma": 68.4}}}, "ground_state": {"method": "r²SCAN", "program": "dft", "energy_above_hull_meV_per_atom": 0, "magnetic_order": "none"}, "notes_on_the_results": {"notes": ["Another cut of this face gives 1.31 J/m², as the mean of its two sides."]}, "run_times": {"this_property": ["The learned potential PET-OMat, first guess at the structure, which DFT may not use (10 atoms): 11 s on 4 vCPUs (AMD EPYC).", "The learned potential PET-OMat, screening and relaxations of candidate slabs, 3 runs (at most 112 atoms): from 48 s (1 face) to 3.8 min (12 faces) on 16 vCPUs (AMD EPYC), summing to 5.6 min.", "r²SCAN relaxation in a fixed cell, 5 runs (cell with vacuum): from 32 s (30 atoms, 42 k-points, 5 steps) to 6.7 min (60 atoms, 15 k-points, 5 steps) on 16 vCPUs (Intel Xeon), summing to 13 min.", "r²SCAN single point, 8 runs: from 31 s (30 atoms, 90 k-points, cell with vacuum) to 6.0 min (60 atoms, 35 k-points, cell with vacuum) on 16 vCPUs (Intel Xeon), summing to 16 min.", "r²SCAN single point, 2 runs (10 atoms): 21 s (972 k-points) and 74 s (1,080 k-points) on 4 vCPUs (Intel Xeon).", "Together these used 9.3 vCPU-hours.", "These runs were for 5 cuts of its faces together."]}}